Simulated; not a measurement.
{"step": "IrCp(CO)2* + O* → Ir(cyclo[CCHCHCHCH])(CO)2* + OH*", "covered_by": "O*, 14 in the cell, or 7.7 a nm²", "abbreviations": {"Cp": "cyclopentadienyl, C5H5"}, "face": "Ir(211)", "about": "Part of a network of reactions for the thermal atomic layer deposition of Ir on itself. The slab was cut from the crystal at rev-vdW-DF2's lattice (a = 3.859 Å), and is 8.5 Å thick, with its lowest 50% of atoms held. It has (111) terraces three atoms wide, between (100) steps. In rev-vdW-DF2's tests of this slab with Cl, CO and an adatom, a finer k-mesh than the energies' moved an energy of adsorption by up to 0.008 eV (0.4%), a wider cell (where the site was the same) by 0.009 eV (0.5%), and more held layers by 0.02 eV (1.2%), where the percentages are of those energies' mean size.", "method": "Plane-wave PAW DFT in our DFT code. rev-vdW-DF2 made the structures and vibrations, from starts that learned potentials proposed, and r²SCAN+rVV10, optB88-vdW and RPBE are single points on those structures. optB88-vdW is close kin to rev-vdW-DF2, so their agreement shows little. RPBE has no dispersion, so it binds large fragments too weakly, to the slab and to each other. A star marks what is adsorbed. Energies are electronic, with no zero-point energy unless they say so. PET-MAD ran with D3 dispersion. The slab is Ir120, with its lowest 60 atoms held, in a cell of 1.82 nm² by 27.5 Å, with a dipole correction. Its k-mesh is 2×2 shifted for structures and 2×2 shifted for energies, which are extrapolated from a Gaussian smearing of 0.2 eV. Each energy had a search for lower electronic states. rev-vdW-DF2's also tested for a magnet, and the other methods have spin only where it found one. In a bond or a structure the slab's atoms are marked (s) and the layer's (l), and z is from the slab's highest atom under the layer alone. Atoms count as bonded within 1.22 times the sum of their covalent radii plus 0.1 Å, and hollows of different stacking aren't told apart. Wavenumbers are with the slab held still, so by the reduced mass the stretch of a bond to one of its atoms is too low, by up to about half where that atom is much the lighter. The layer is held still too, so the stretch of a heavy atom's bond to one of its light atoms can be several times too low. The layer's copies are spectators, and whatever the equation names is added to them. Every structure has that same count, which stay whole on the slab but are arranged anew, and its energy is taken against the layer alone, as its own search arranged it, which needn't be the lowest way. What is added can squeeze the spectators into the rest of a small cell, which can cost more than on a wide face at this coverage. Only a metal atom that is added, bare or in a complex, may bond to spectators, and not if one of its ligands is their like. Any other bond to one counts as another species, and so as another step. Whether such a layer would form, or last at a process's temperature, isn't tested here. Each reactant and product is at its lowest found, in a cell of its own with the whole layer. But IrCp(CO)2* was sought by landing the free molecule, so a lower form may lie behind a barrier. A path may pass through such a form, and the values still count from the given one.", "the_layer_alone_in_rev-vdW-DF2": {"copies_by_their_bonds": {"O to 2 Ir": 10, "O to 3 Ir": 4}}, "search": "The learned potential PET-MAD began 18 scans and 40 guesses with the bonds half made, tried tops in 112 further arrangements of the spectators, and refined the lowest. DFT tried 3 of its lowest paths, and a lower one may exist. Moves between sites, of the spectators too, are taken to be faster than the step.", "known_errors": ["Against 15 barriers of small molecules on Ru, Rh, Ir and NiAl, derived from measurements (three are those of functionals that match molecular beams, one of them RPBE), the mean absolute error was 0.41 eV (46% of the mean size) in rev-vdW-DF2, 0.50 (55%) in r²SCAN+rVV10, 0.35 (39%) in optB88-vdW and 0.16 (18%) in RPBE. On average rev-vdW-DF2 put the 7 from the gas 0.56 eV (77%) too low, the 5 splittings on the surface 0.29 eV (31%) too low and the 3 recombinations 0.28 eV (22%) too high. In rev-vdW-DF2, 29 differences between them of over 0.2 eV (0.87 on average) were 58% off, and 86% had the right sign. So rev-vdW-DF2 missed our pass mark (0.2 eV and 25%, with differences under 50% off and 85% right in sign). RPBE met it. Trends between faces are barely tested. No measured case had a halogen, a precursor or a large ligand, or was on Mo or a silicide.", "In all 26 whole reactions that were checked against tabulated enthalpies (of metal halides, carbonyls and RuO₄), all four methods put the way from the gaseous precursor to the film too far uphill, by a mean 1.6 to 1.9 eV a molecule (47% to 57% of the mean size). Their spread doesn't show this error, and how it's shared among the steps is unknown.", "That check is of clean faces. Among spectators only two values were checked, water's binding among O on Ru and CO's barrier to burning among O on Rh (with 0.44 of a layer, against the measured 0.5), and the mean absolute error was 0.18 eV (20% of the mean size) in rev-vdW-DF2, 0.33 (37%) in r²SCAN+rVV10, 0.18 (21%) in optB88-vdW and 0.27 (30%) in RPBE. These are too few for a pass.", "A lower arrangement may exist. A fragment that is no step's reactant has seldom had such a start.", "Of 161 random states and tops on covered faces, a search twice as long from another seed found one lower by over 0.1 eV for 29 (18%), by 1.12 eV at most, and only a higher one for 25. It found one for 1 of the 2 that had none.", "In 14 random cases with no spin in the narrower cells, VASP's r²SCAN+rVV10 gave the saddles' heights over their two ends within 0.008 eV of this program's on average (1.0% of their mean size), and 0.04 eV at worst."], "outcome": "The top is a saddle that was converged on DFT's forces, with a negative curvature along its mode. DFT relaxations from its two sides gave the structures before and after it. Those could stop at 0.05 eV/Å, so either may be a shelf and no true minimum.", "top_above_the_reactants_eV": {"covered": {"rev-vdW-DF2": 1.18, "r²SCAN+rVV10": 1.24, "optB88-vdW": 1.19, "RPBE": 0.96, "range": "0.28 eV, 25% of their mean size (0.06 eV without RPBE)"}, "clean": {"rev-vdW-DF2": 2.16, "r²SCAN+rVV10": 2.21, "optB88-vdW": 2.23, "RPBE": 2.41}}, "rise_of_the_top_from_the_clean_face_eV": {"rev-vdW-DF2": 3.07, "r²SCAN+rVV10": 3.0, "optB88-vdW": 2.9, "RPBE": 3.4, "range": "0.50 eV, 16% of their mean size (0.17 eV without RPBE)", "signs": "agree"}, "rates": {"about": "By transition-state theory, at kT/h over the highest in free energy of the top and the two sides, with no tunnelling, diffusion or count of equivalent paths. Where two fragments meet, a constant is per site, and is to be multiplied by both coverages. The adsorbate's atoms vibrate harmonically on a rigid slab, with imaginary modes and those under 50 cm⁻¹ raised to that, which understates the entropy of what is loosely bound. They leave out the layer's own vibrations and the entropy of its arrangements. The products apart have no energy here, so no rise to them is counted.", "°C": [200, 300, 400], "forward": {"rev-vdW-DF2_zero_point_change_to_the_top_eV": -0.14, "rev-vdW-DF2_prefactor_over_the_top_at_300_°C_per_s": "9.8e+12", "log10_rate_constant_per_s": {"rev-vdW-DF2": [1.9, 3.8, 5.3], "r²SCAN+rVV10": [1.2, 3.3, 4.8], "optB88-vdW": [1.7, 3.7, 5.2], "RPBE": [4.2, 5.8, 6.9], "range": [3.0, 2.5, 2.1], "range_without_RPBE": [0.7, 0.5, 0.5]}}}, "in_rev-vdW-DF2": {"apart": {"IrCp(CO)2*": "Ir to 5 Ir; C to 1 Ir (×3)", "O*": "O to 3 Ir"}, "along_the_path": {"before": {"eV_against_the_top_on_the_structures_mesh": -0.74, "parting_C6–H7_Å": 1.1, "forming_H7–O16_Å": 2.66, "bonded": "Ir to 5 Ir; C to 1 Ir (×2); O to 2 Ir"}, "top": {"eV_against_the_top_on_the_structures_mesh": 0.0, "parting_C6–H7_Å": 1.33, "forming_H7–O16_Å": 1.27, "bonded": "Ir to 5 Ir; C to 1 Ir (×2); O to 2 Ir"}, "after": {"eV_against_the_top_on_the_structures_mesh": -1.17, "parting_C6–H7_Å": 2.56, "forming_H7–O16_Å": 0.98, "bonded": "Ir to 5 Ir; C to 2 Ir; C to 1 Ir; O to 2 Ir"}}, "at_the_top": {"bonds_to_the_slab_Å": {"Ir1–Ir(s)": [2.67, 2.71, 2.77, 2.79, 2.83], "C6–Ir(s)": [2.11], "C12–Ir(s)": [2.04], "O16–Ir(s)": [1.97, 2.04]}, "own_bonds_Å": {"C2–C4": 1.41, "C4–C6": 1.42, "C6–H7": 1.33, "Ir1–C8": 2.17, "C6–C8": 1.51, "C2–C10": 1.39, "C8–C10": 1.45, "Ir1–C12": 2.05, "C12–O13": 1.17, "Ir1–C14": 1.87, "C14–O15": 1.15}, "bader_charge_e": -0.43, "bader_charges_e": {"Ir1": 0.42, "C2": -0.0, "C4": -0.01, "C6": -0.29, "C8": -0.12, "C10": -0.01, "C12": 0.85, "O13": -1.05, "C14": 0.98, "O15": -1.07, "O16": -0.81}, "work_function_eV": {"the_layer_alone": 6.82, "with_it": 5.97}, "wavenumbers_cm-1": "1238i 49 63 74 86 94 104 114 128 167 204 215 225 321 377 387 401 420 473 480 494 537 555 586 649 754 796 817 854 883 935 944 1020 1057 1067 1091 1157 1242 1261 1328 1389 1453 1842 2008 2977 3110 3114 3137", "to_the_nearest_spectators_Å": ["O16–O(l) 2.91", "C12–O(l) 2.95", "O16–O(l) 2.99"], "structure_Å": "Ir1 0.00 0.00 0.81; C2 -0.75 -2.08 4.03; H3 -1.11 -2.12 5.05; C4 -1.40 -2.68 2.92; H5 -2.37 -3.17 2.95; C6 -0.63 -2.47 1.74; H7 0.05 -3.45 1.16; C8 0.54 -1.61 2.16; H9 1.55 -1.86 1.79; C10 0.41 -1.47 3.59; H11 1.17 -1.02 4.23; C12 -1.67 0.62 1.84; O13 -2.03 0.84 2.94; C14 0.99 1.20 1.85; O15 1.53 1.90 2.59; O16 0.42 -4.43 0.46; Ir(s) -0.24 1.12 -1.60; Ir(s) 0.34 -1.53 -1.54; Ir(s) 2.21 0.23 -0.88; Ir(s) -2.46 0.74 -0.03; Ir(s) -1.75 -2.00 0.01; Ir(s) 0.87 -4.19 -1.52; Ir(s) -1.44 -4.74 -0.08; O(l) 3.22 -3.64 0.64; O(l) -4.37 0.32 0.69; O(l) 2.42 -6.65 0.21"}}, "notes": ["Some of the clean face's values are from a cell of another width."], "doubts": ["Some of these results are doubtful; see the notes after them."], "notes_on_the_results": {"doubts": ["In rev-vdW-DF2 1 of 5 starts of IrCp(CO)2* didn't stay as they were. The lowest of those bonded to a spectator, or changed or pushed off one, 0.50 eV above the given state.", "IrCp(CO)2* on the clean face has a ring that lies on the slab, and holds its Ir by only one carbon, so it's well on the way to splitting.", "IrCp(CO)2* on the clean face has a pose 0.35 eV lower in rev-vdW-DF2 that counts as broken, though its Ir–C distance is only 2.79 Å, so its energy depends on where a bond is taken to end.", "In rev-vdW-DF2 3 of 5 starts of IrCp(CO)2* on the clean face didn't stay as they were. The lowest of those became Ir(CO)2* + (Cp)*, 0.52 eV below the given state, which may be short-lived.", "On PET-MAD 21 of 112 starts of IrCp(CO)2* on the clean face broke up, so it may split as it lands. Its state is only the lowest that stayed whole."]}, "run_times": ["a search for a fragment's layers with the learned potential PET-MAD (158 atoms): 4,424 s on 16 vCPUs (AMD EPYC).", "anneals by molecular dynamics, and relaxations with a learned potential, and not DFT (134 atoms): 85 s on one shared H100.", "relaxations with a learned potential, and not DFT (134 atoms): 1 s on one shared H100.", "rev-vdW-DF2 relaxation of a slab in our DFT code, 4 runs (134 atoms): 183 to 268 s each on 16 vCPUs (AMD EPYC, Intel Xeon).", "rev-vdW-DF2 single point on a slab in our DFT code, with a search for lower electronic states, 4 runs (134 to 150 atoms): 111 to 1,058 s each on 16 vCPUs (AMD EPYC, Intel Xeon).", "a search for a fragment's poses with the learned potential PET-MAD (135 atoms): 1,987 s on 16 vCPUs (AMD EPYC).", "a search for a step's saddles with the learned potential PET-MAD, 2 runs (136 to 150 atoms): 1,251 to 2,768 s each on 16 vCPUs (AMD EPYC, Intel Xeon).", "a search for a fragment's poses among spectators with the learned potential PET-MAD (149 atoms): 1,785 s on 16 vCPUs (AMD EPYC).", "rev-vdW-DF2 search for a saddle and its ends in our DFT code, with the learned potential PET-MAD choosing the steps (150 atoms): 3,852 s on 16 vCPUs (AMD EPYC).", "r²SCAN+rVV10 single point on a slab in our DFT code, with a search for lower electronic states, 2 runs (134 to 150 atoms): 423 to 823 s each on 16 vCPUs (AMD EPYC, Intel Xeon).", "optB88-vdW single point on a slab in our DFT code, with a search for lower electronic states, 2 runs (134 to 150 atoms): 249 to 332 s each on 16 vCPUs (Intel Xeon).", "RPBE single point on a slab in our DFT code, with a search for lower electronic states, 2 runs (134 to 150 atoms): 93 to 224 s each on 16 vCPUs (AMD EPYC, Intel Xeon).", "rev-vdW-DF2 force constants of an adsorbate by finite differences in our DFT code, 3 runs (150 atoms): 1,579 to 5,111 s each on 16 vCPUs (AMD EPYC, Intel Xeon)."]}